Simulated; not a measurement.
{"formula": "BaHg4", "space_group": "I4/mmm", "property": "relaxed structure and formation energy", "method": {"name": "r²SCAN", "program": "our DFT code", "known_error": "On alloys and other crystals with few anions or none in our tests, it missed measured formation enthalpies by 0.05 eV per atom and volumes by 1.5% on average. Its competing phases and elements may have used any of our builds. Put on one zero, their energies agreed within 0.13 meV per atom in nine of ten, but about one magnetic run in fifty ended in another state."}, "notes": ["A learned potential took the relaxation's first steps, and DFT finished it. No distortion of lower symmetry was looked for, except any that an order of spins or orbitals brings, so the crystal may be unstable against one.", "The values with spin–orbit coupling rest on a further run, with no atom moved. All the others leave it out. In our tests on six compounds, our DFT code and VASP differed by 0.01 eV per atom on average in the coupling's effect on the formation energy.", "The hull is built from a list of measured and predicted phases of these elements, in the same method. Most of those were relaxed by a learned potential and then loosely by DFT, which in a few left the potential's cell as it was.", "The states at the Fermi level are averaged over about 0.1 eV.", "The formation energy is relative to bcc Ba and solid Hg."], "values": {"formation_energy_eV_per_atom": -0.437, "energy_above_hull_meV_per_atom": 0, "cohesive_energy_eV_per_atom": 1.22, "band_gap_eV": 0.0, "states_at_fermi_level_per_eV_per_atom": 0.41, "unenhanced_sommerfeld_coefficient_mJ_per_K2_per_mol_of_atoms": 0.96, "density_g_per_cm3": 10.86, "volume_Å3_per_atom": 28.74, "magnetic_order": "none", "formation_energy_with_spin_orbit_eV_per_atom": -0.464, "band_gap_with_spin_orbit_eV": 0.0, "states_at_fermi_level_with_spin_orbit_per_eV_per_atom": 0.37, "dimensions_of_bonding": 3, "is_polar": false, "nearest_neighbours_Å": {"Hg–Hg": 2.88, "Ba–Hg": 3.52}, "neighbours": {"Ba": "16 Hg (8 at 3.52 and 8 at 3.87 Å)", "Hg": "7 Hg (1 at 2.88, 2 at 3.04 and 4 at 3.45 Å) and 4 Ba (2 at 3.52 and 2 at 3.87 Å)"}, "lowest_mixture_of_other_formulas": [{"formula": "Ba7Hg31", "space_group": "P-6m2", "share_of_atoms": 0.76, "formation_energy_eV_per_atom": -0.4, "structure_is_from": "the Materials Project"}, {"formula": "BaHg3", "space_group": "P6_3/mmc", "share_of_atoms": 0.24, "formation_energy_eV_per_atom": -0.493, "structure_is_from": "the Materials Project"}], "energy_above_that_mixture_meV_per_atom": -15}, "structure": {"cell": {"a": 7.18, "c": 5.575}, "sites": [["Ba", "2a", 0, 0, 0], ["Hg", "8j", 0.2002, 0.5, 0]], "relaxed_in": "r²SCAN", "before_relaxation": {"source": "a calculated one from the Alexandria database", "space_group": "I4/m", "cell": {"a": 7.324, "c": 5.604}, "sites": [["Ba", "2a", 0, 0, 0], ["Hg", "8h", 0.2005, 0.4844, 0]]}}, "notes_on_the_results": {"notes": ["The crystal's relaxation began in space group I4/m with 5 atoms in the primitive cell, and ended within 0.03 Å of the higher symmetry of space group I4/mmm.", "Another structure of this formula, one from Alexandria in space group I4/m, lies 1 meV per atom above the crystal, which counts as a tie, and has nearly the same volume.", "No lower state came from starting with parallel spins."]}, "run_times": {"relaxation_and_ground_state": ["The learned potential PET-MAD, first guess at the structure, which DFT may not use (5 atoms): 13 s on 4 vCPUs (AMD EPYC).", "Our DFT code, r²SCAN single point, 4 runs (5 atoms): from 6 s (4×4×4 k-mesh, spin-polarised) to 9 s (256 k-points, spin-polarised, light settings) on 4 vCPUs, summing to 28 s.", "Our DFT code, r²SCAN relaxation, 2 runs (5 atoms): 15 s (256 k-points, 6 steps) and 23 s (640 k-points, 5 steps) on 4 vCPUs.", "Our DFT code, r²SCAN single point with band energies (5 atoms, 7×7×7 k-mesh, bands at 216 k-points): 29 s on 4 vCPUs (Intel Xeon Platinum 8375C).", "Our DFT code, r²SCAN single point with density of states (5 atoms, 6×6×6 k-mesh, 12×12×12 k-mesh for the density of states): 11 s on 4 vCPUs (AMD EPYC).", "Our DFT code, r²SCAN+SOC single point with density of states (5 atoms, 6×6×6 k-mesh, 12×12×12 k-mesh for the density of states): 87 s on 4 vCPUs (Intel Xeon Platinum 8488C).", "Together these used 14 vCPU-minutes."]}}